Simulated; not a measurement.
{"fragment": "NH2NH", "formula": "H3N2", "covered_by": "I*, 7 in the cell, or 6.2 a nm²", "face": "Mo(110)", "about": "Part of a network of reactions for the thermal atomic layer deposition of Mo on itself. The slab was cut from the crystal at rev-vdW-DF2's lattice (a = 3.149 Å), and is 6.7 Å thick, with its lowest 50% of atoms held. In rev-vdW-DF2's tests of this slab with Cl, CO and an adatom, a finer k-mesh than the energies' moved an energy of adsorption by up to 0.03 eV (1.5%), a wider cell (where the site was the same) by 0.02 eV (0.8%), and more held layers by 0.02 eV (0.9%), where the percentages are of those energies' mean size. ", "method": "Plane-wave PAW DFT in our DFT code. rev-vdW-DF2 made the structures and vibrations, from starts that learned potentials proposed, and r²SCAN+rVV10, optB88-vdW and RPBE are single points on those structures. optB88-vdW is close kin to rev-vdW-DF2, so their agreement shows little. RPBE has no dispersion, so it binds large fragments too weakly, to the slab and to each other. A star marks what is adsorbed. Energies are electronic, with no zero-point energy unless they say so. PET-MAD ran with D3 dispersion. The slab is Mo64, with its lowest 32 atoms held, in a cell of 1.12 nm² by 22.5 Å, with a dipole correction. Its k-mesh is 2×2 shifted for structures and 3×3 for energies, which are extrapolated from a Gaussian smearing of 0.2 eV. Each energy had a search for lower electronic states. rev-vdW-DF2's also tested for a magnet, and the other methods have spin only where it found one. In a bond or a structure the slab's atoms are marked (s) and the layer's (l), and z is from the slab's highest atom under the layer alone. Atoms count as bonded within 1.22 times the sum of their covalent radii plus 0.1 Å, and hollows of different stacking aren't told apart. Wavenumbers are with the slab held still, so by the reduced mass the stretch of a bond to one of its atoms is too low, by up to about half where that atom is much the lighter. The layer is held still too, so the stretch of a heavy atom's bond to one of its light atoms can be several times too low. The layer's copies are spectators, and whatever the equation names is added to them. Every structure has that same count, which stay whole on the slab but are arranged anew, and its energy is taken against the layer alone, as its own search arranged it, which needn't be the lowest way. What is added can squeeze the spectators into the rest of a small cell, which can cost more than on a wide face at this coverage. Only a metal atom that is added, bare or in a complex, may bond to spectators, and not if one of its ligands is their like. Any other bond to one counts as another species, and so as another step. Whether such a layer would form, or last at a process's temperature, isn't tested here.", "the_layer_alone_in_rev-vdW-DF2": {"copies_by_their_bonds": {"I to 3 Mo": 6, "I to 4 Mo": 1}}, "known_errors": ["Against 9 binding energies of H, O and small molecules on Ru, Rh and Ir, derived from measurements, the mean absolute error was 0.33 eV (29% of the mean size) in rev-vdW-DF2, 0.49 (43%) in r²SCAN+rVV10, 0.33 (29%) in optB88-vdW and 0.29 (25%) in RPBE. In rev-vdW-DF2, all of them were too strong. RPBE's error is mostly that of NH₃ and two alkanes, which it binds too weakly or not at all. In rev-vdW-DF2, 7 differences between them of over 0.2 eV (0.61 on average) were 25% off, and 100% had the right sign. So rev-vdW-DF2 missed our pass mark (0.2 eV and 25%, with differences under 50% off and 85% right in sign). Trends between faces are barely tested. No measured case had a halogen, a precursor or a large ligand, or was on Mo or a compound.", "That check is of clean faces. Among spectators only two values were checked, water's binding among O on Ru and CO's barrier to burning among O on Rh (with 0.44 of a layer, against the measured 0.5), and the mean absolute error was 0.18 eV (20% of the mean size) in rev-vdW-DF2, 0.33 (37%) in r²SCAN+rVV10, 0.18 (21%) in optB88-vdW and 0.27 (30%) in RPBE. These are too few for a pass.", "A lower arrangement may exist. A fragment that is no step's reactant has seldom had such a start.", "Of 161 random states and tops on covered faces, a search twice as long from another seed found one lower by over 0.1 eV for 29 (18%), by 1.12 eV at most, and only a higher one for 25. It found one for 1 of the 2 that had none.", "In 14 random cases with no spin in the narrower cells, VASP's r²SCAN+rVV10 gave the saddles' heights over their two ends within 0.008 eV of this program's on average (1.0% of their mean size), and 0.04 eV at worst."], "search": "The learned potential PET-MAD relaxed 72 starts, and then 32 changes to the lowest. Another learned potential relaxed the lowest again. DFT relaxed 2 of the proposed structures.", "reaction": "2 NH3(g) → NH2NH* + 1.5 H2(g)", "its_energy_eV": {"covered": {"rev-vdW-DF2": 0.38, "r²SCAN+rVV10": 0.49, "optB88-vdW": 0.34, "RPBE": 1.61, "range": "1.27 eV, 180% of their mean size (0.15 eV without RPBE)", "signs": "agree"}, "clean": {"rev-vdW-DF2": -0.38, "r²SCAN+rVV10": -0.35, "optB88-vdW": -0.4, "RPBE": 0.56}}, "rise_from_the_clean_face_eV": {"rev-vdW-DF2": 0.76, "r²SCAN+rVV10": 0.84, "optB88-vdW": 0.74, "RPBE": 1.05, "range": "0.31 eV, 37% of their mean size (0.10 eV without RPBE)", "signs": "agree"}, "in_rev-vdW-DF2": {"bonded": "N to 2 Mo; N to 1 Mo", "bonded_on_the_clean_face": "N to 2 Mo; N to 1 Mo", "bonds_to_the_slab_Å": {"N1–Mo(s)": [2.11, 2.2], "N3–Mo(s)": [2.28]}, "own_bonds_Å": {"N1–H2": 1.03, "N1–N3": 1.44, "N3–H4": 1.03, "N3–H5": 1.03}, "bader_charge_e": -0.49, "bader_charges_e": {"N1": -0.83, "H2": 0.35, "N3": -0.74, "H4": 0.36, "H5": 0.36}, "work_function_eV": {"the_layer_alone": 4.12, "with_it": 3.91}, "wavenumbers_cm-1": "210 256 363 394 502 603 737 943 1070 1211 1308 1536 3200 3265 3292", "to_the_nearest_spectators_Å": ["H2–I(l) 2.74", "H4–I(l) 2.88", "N3–I(l) 3.17"], "structure_Å": "N1 0.00 0.00 1.55; H2 -0.03 0.67 2.33; N3 -0.13 -1.35 2.02; H4 -0.99 -1.47 2.58; H5 0.69 -1.64 2.58; Mo(s) -1.16 0.22 -0.20; Mo(s) 1.57 0.13 0.02; Mo(s) -0.19 -2.44 0.02; I(l) -0.28 3.40 2.26; I(l) -3.83 -1.76 2.27; I(l) -0.25 -4.51 2.32"}, "run_times": ["a search for a fragment's layers with the learned potential PET-MAD (74 atoms): 528 s on 16 vCPUs (AMD EPYC).", "anneals by molecular dynamics, and relaxations with a learned potential, and not DFT (71 atoms): 73 s on one shared H100.", "relaxations with a learned potential, and not DFT, 2 runs (71 to 76 atoms): 1 s each on one shared H100.", "rev-vdW-DF2 relaxation of a slab in our DFT code, 6 runs (71 to 76 atoms): 49 to 136 s each on 16 vCPUs (AMD EPYC, Intel Xeon).", "rev-vdW-DF2 single point on a slab in our DFT code, with a search for lower electronic states, 3 runs (71 to 76 atoms): 50 to 284 s each on 16 vCPUs (AMD EPYC, Intel Xeon).", "a search for a fragment's poses with the learned potential PET-MAD (69 atoms): 88 s on 16 vCPUs (AMD EPYC).", "a search for a fragment's poses among spectators with the learned potential PET-MAD (76 atoms): 230 s on 16 vCPUs (AMD EPYC).", "r²SCAN+rVV10 single point on a slab in our DFT code, with a search for lower electronic states, 2 runs (71 to 76 atoms): 96 to 153 s each on 16 vCPUs (AMD EPYC).", "optB88-vdW single point on a slab in our DFT code, with a search for lower electronic states, 2 runs (71 to 76 atoms): 46 to 104 s each on 16 vCPUs (AMD EPYC).", "RPBE single point on a slab in our DFT code, with a search for lower electronic states, 2 runs (71 to 76 atoms): 42 to 81 s each on 16 vCPUs (AMD EPYC, Intel Xeon).", "rev-vdW-DF2 force constants of an adsorbate by finite differences in our DFT code (76 atoms): 424 s on 16 vCPUs (AMD EPYC)."]}